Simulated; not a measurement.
{"formula": "Cd2Ru(CN)6", "space_group": "P-31m", "property": "elastic stiffness", "method": {"name": "r²SCAN, from the stresses under strains of about 1% with the atoms relaxed, at 0 K", "program": "dft", "known_error": "In our tests of r²SCAN on semiconductors and insulators without moments, the bulk modulus was typically 6% from the measured one (167 crystals), and the shear modulus 4%, mostly too high (57)."}, "notes": ["The constants are the independent ones, in Voigt's notation, with x along a and y in the plane of a and b.", "The first three moduli are a polycrystal's, as Hill's means of Reuss's and Voigt's bounds, and they give the sound speeds and the Debye temperature. The hydrostatic bulk modulus is a single crystal's, in the limit of zero pressure. The minimum conductivity is Cahill's estimate of what vibrations alone would carry in the same solid fully disordered, at high temperature, and isn't the crystal's.", "An elastically stable crystal can still have unstable vibrations.", "The remaining notes are on the crystal's structure and ground state.", "The gap in r²SCAN is typically 20 to 30% too narrow, by our tests."], "structure": {"cell": {"a": 6.355, "c": 6.623}, "sites": [["Cd", "2c", "1/3", "2/3", 0], ["Ru", "1b", 0, 0, 0.5], ["C", "6k", 0.2494, 0, 0.3155], ["N", "6k", 0.3846, 0, 0.1949]], "relaxed_in": "r²SCAN", "starting_structure": "a calculated one from the Open Quantum Materials Database"}, "values": {"bulk_modulus_GPa": 64.5, "shear_modulus_GPa": 21.2, "young_modulus_GPa": 57.4, "poisson_ratio": 0.35, "elastically_stable": true, "elastic_constants_GPa": {"C11": 82.5, "C12": 48.5, "C13": 57.8, "C33": 91.6, "C44": 34.9, "C15": -7.0}, "density_g_per_cm3": 3.46, "hydrostatic_bulk_modulus_GPa": 64.1, "bulk_modulus_bounds_GPa": [64.1, 65.0], "shear_modulus_bounds_GPa": [18.9, 23.5], "universal_anisotropy_index": 1.2, "bulk_over_shear_modulus": 3.04, "young_moduli_along_x_y_z_GPa": [40.6, 40.6, 40.6], "linear_compressibilities_along_x_y_z_per_TPa": [6.36, 6.36, 2.9], "longitudinal_sound_speed_km_per_s": 5.18, "transverse_sound_speed_km_per_s": 2.48, "mean_sound_speed_km_per_s": 2.79, "debye_temperature_K": 333, "minimum_lattice_thermal_conductivity_W_per_m_K": 0.91}, "ground_state": {"method": "r²SCAN", "program": "dft", "energy_above_hull_meV_per_atom": 133, "magnetic_order": "none"}, "run_times": {"this_property": ["r²SCAN relaxation in a fixed cell for the elastic constants, 5 runs (15 atoms, 96 k-points): from 6 s (1 step) to 18 s (5 steps) on 16 vCPUs (AMD EPYC), summing to 63 s."]}}